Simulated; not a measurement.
{"formula": "ZnBeS2", "space_group": "Cm", "property": "elastic stiffness", "method": {"name": "r²SCAN, from the stresses under strains of about 1% with the atoms relaxed, at 0 K", "program": "dft", "known_error": "In our tests of r²SCAN on semiconductors and insulators without moments, the bulk modulus was typically 6% from the measured one (167 crystals), and the shear modulus 4%, mostly too high (57)."}, "notes": ["The constants are the independent ones, in Voigt's notation, with x along a and y in the plane of a and b.", "The first three moduli are a polycrystal's, as Hill's means of Reuss's and Voigt's bounds, and they give the sound speeds and the Debye temperature. The hydrostatic bulk modulus is a single crystal's, in the limit of zero pressure. The minimum conductivity is Cahill's estimate of what vibrations alone would carry in the same solid fully disordered, at high temperature, and isn't the crystal's.", "An elastically stable crystal can still have unstable vibrations.", "The remaining notes are on the crystal's structure and ground state.", "The gap in r²SCAN is typically 20 to 30% too narrow, by our tests."], "values": {"bulk_modulus_GPa": 86.3, "shear_modulus_GPa": 47.5, "young_modulus_GPa": 120, "poisson_ratio": 0.27, "elastically_stable": true, "elastic_constants_GPa": {"C11": 157, "C12": 45.1, "C13": 58.8, "C22": 150, "C23": 55.9, "C33": 151, "C44": 45.7, "C55": 54.9, "C66": 41.3, "C15": 15.6, "C25": -5.8, "C35": -4.0, "C46": -3.4}, "density_g_per_cm3": 3.39, "hydrostatic_bulk_modulus_GPa": 86.2, "bulk_modulus_bounds_GPa": [86.2, 86.4], "shear_modulus_bounds_GPa": [46.7, 48.3], "universal_anisotropy_index": 0.17, "bulk_over_shear_modulus": 1.82, "young_moduli_along_x_y_z_GPa": [124, 124, 117], "linear_compressibilities_along_x_y_z_per_TPa": [3.88, 4.18, 3.55], "longitudinal_sound_speed_km_per_s": 6.64, "transverse_sound_speed_km_per_s": 3.74, "mean_sound_speed_km_per_s": 4.16, "debye_temperature_K": 482, "minimum_lattice_thermal_conductivity_W_per_m_K": 1.2}, "structure": {"cell": {"a": 13.436, "b": 3.61, "c": 6.299, "beta": 117.44}, "sites": [["Zn", "2a", 0, 0, 0], ["Zn", "2a", 0.2419, 0, 0.9095], ["Be", "2a", 0.4931, 0, 0.489], ["Be", "2a", 0.7496, 0, 0.4193], ["S", "2a", 0.049, 0, 0.6937], ["S", "2a", 0.3108, 0, 0.3236], ["S", "2a", 0.569, 0, 0.2543], ["S", "2a", 0.8079, 0, 0.7898]], "relaxed_in": "r²SCAN", "starting_structure": "a calculated one from the Alexandria database"}, "ground_state": {"method": "r²SCAN", "program": "dft", "energy_above_hull_meV_per_atom": 42, "magnetic_order": "none"}, "run_times": {"this_property": ["r²SCAN relaxation in a fixed cell for the elastic constants, 9 runs (8 atoms, 135 k-points): from 5 s to 26 s (both of those: 4 steps) on 16 vCPUs, summing to 85 s."]}}